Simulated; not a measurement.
{"formula": "Sc11Ni4Al9", "space_group": "Cmmm", "property": "Bader charges", "method": {"name": "r²SCAN, with Bader's analysis of the density", "program": "our DFT code", "known_error": "In our tests on over 100 crystals, our DFT code's and VASP's mean charges of an element differed by 0.01 e in the median, and by about 0.3 e at most, in perchlorates, where our DFT code's match a calculation with all the electrons."}, "notes": ["Sites are numbered by element in the order of the structure's list, and are given only where an element's atoms differ by 0.05 e or more.", "A Bader charge is not an oxidation state: in a salt it's usually smaller, and in an alloy it also counts how the atoms share the space.", "Our own script averages the atoms' charges, and gives any maximum of the density on a bond between two like atoms of a non-metal or metalloid to those atoms.", "Electrons between the atoms, as in an electride, count as an atom's unless the density has a maximum there."], "structure": {"cell": {"a": 13.25, "b": 19.919, "c": 3.26}, "sites": [["Sc", "2a", 0, 0, 0], ["Sc", "4g", 0.3088, 0, 0], ["Sc", "4i", 0, 0.1601, 0], ["Sc", "4i", 0, 0.3728, 0], ["Sc", "8p", 0.2418, 0.1716, 0], ["Ni", "8q", 0.1537, 0.3981, 0.5], ["Al", "2c", 0.5, 0, 0.5], ["Al", "8q", 0.1031, 0.265, 0.5], ["Al", "8q", 0.1484, 0.0701, 0.5]], "relaxed_in": "r²SCAN", "starting_structure": "a calculated one from the Alexandria database"}, "values": {"mean_charges_e": {"Sc": 1.39, "Ni": -1.79, "Al": -0.91}, "charges_of_unlike_sites_e": {"Sc1": 1.3, "Sc2": 1.49, "Sc3": 1.32, "Sc4": 1.49, "Sc5": 1.36, "Al1": -0.47, "Al2": -0.98, "Al3": -0.94}, "mean_basin_volumes_Å3": {"Sc": 11.9, "Ni": 21.1, "Al": 23.8}}, "ground_state": {"method": "r²SCAN", "program": "our DFT code", "energy_above_hull_meV_per_atom": 0, "magnetic_order": "none"}, "run_times": {"this_property": ["Our DFT code, r²SCAN single point with Bader charges (24 atoms, 216 k-points): 37 s on 16 vCPUs (AMD EPYC)."]}}